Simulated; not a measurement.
{"formula": "ZrAgAu2", "space_group": "Pmmn", "property": "plasma frequency and Fermi velocity", "method": {"name": "r²SCAN", "program": "The DFT code and BoltzTraP2 26.3.1", "known_error": "In our tests on 28 metals, its plasma frequencies missed the measured ones by 13% in the median and were mostly too high, most of all in the magnets Fe and FeSn, at 1.7 and 2.6 times the measured."}, "notes": ["BoltzTraP2 interpolated the bands from 1600 irreducible k-points. The sums over the Fermi surface are at 300 K, without spin–orbit coupling. The plasma frequency is Drude's, unscreened. All electrons are taken to have one mean free path λ, which isn't calculated. Correlations that make electrons heavier are left out."], "structure": {"origin_choice": 2, "cell": {"a": 4.808, "b": 6.3, "c": 4.829}, "sites": [["Zr", "2a", 0.25, 0.25, 0.182], ["Ag", "2b", 0.25, 0.75, 0.1877], ["Au", "4e", 0.25, 0.5049, 0.6856]], "relaxed_in": "r²SCAN", "starting_structure": "a calculated one from the Alexandria database"}, "values": {"plasma_frequency_eV": 4.46, "rms_fermi_velocity_1e5_m_per_s": 5.2, "resistivity_times_mean_free_path_1e-16_ohm_m2": 13.8, "lowest_plasma_frequency_eV": 3.75, "highest_plasma_frequency_eV": 5.29, "resistivity_times_mean_free_path_along_best_axis_1e-16_ohm_m2": 9.78, "resistivity_times_mean_free_path_along_worst_axis_1e-16_ohm_m2": 18.5}, "ground_state": {"method": "r²SCAN", "program": "dft", "energy_above_hull_meV_per_atom": 37, "magnetic_order": "none"}, "notes_on_the_results": {"notes": ["The plasma frequency is 5.29 eV along b, 4.21 along c and 3.75 along a, with a root mean square of 4.46. On their own k-mesh, these sums have 0.52 states per eV and atom at the Fermi level.", "The resistivity times λ is 9.78 × 10⁻¹⁶ Ω m² along b, 16.4 along c and 18.5 along a, with a harmonic mean of 13.8."]}, "run_times": {"this_property": ["r²SCAN single point with band energies (8 atoms, 288 k-points, bands at 96 k-points): 22 s on 4 vCPUs (AMD EPYC).", "r²SCAN single point with band energies, 7 runs (8 atoms, 288 k-points): from 10 s (bands at 244 k-points) to 20 s (bands at 800 k-points) on 16 vCPUs (AMD EPYC), summing to 1.8 min.", "BoltzTraP2, band interpolation and Boltzmann transport, 4 runs (8 atoms, 6 bands): from 5 s (96 irreducible k-points) to 14 s (1,600 irreducible k-points) on 4 vCPUs (AMD EPYC), summing to 29 s.", "Together these used 32 vCPU-minutes."]}}